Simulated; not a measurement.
{"formula": "CaGa2O4", "space_group": "Pna2_1", "property": "Bader charges", "method": {"name": "r²SCAN, with Bader's analysis of the density", "program": "our DFT code", "known_error": "In our tests on over 100 crystals, our DFT code's and VASP's mean charges of an element differed by 0.01 e in the median, and by about 0.3 e at most, in perchlorates, where our DFT code's match a calculation with all the electrons."}, "notes": ["A Bader charge is not an oxidation state: in a salt it's usually smaller, and in an alloy it also counts how the atoms share the space.", "Our own script averages the atoms' charges, and gives any maximum of the density on a bond between two like atoms of a non-metal or metalloid to those atoms.", "The remaining notes are on the crystal's structure and ground state.", "The gap in r²SCAN is typically 20 to 30% too narrow, by our tests."], "values": {"mean_charges_e": {"Ca": 1.64, "Ga": 1.91, "O": -1.36}, "mean_basin_volumes_Å3": {"Ca": 12.3, "Ga": 8.7, "O": 15.3}}, "structure": {"cell": {"a": 10.328, "b": 7.727, "c": 9.134}, "sites": [["Ca", "4a", 0.1144, 0.0028, 0], ["Ca", "4a", 0.1797, 0.4934, 0.0482], ["Ga", "4a", 0.094, 0.6853, 0.6717], ["Ga", "4a", 0.1165, 0.2839, 0.6729], ["Ga", "4a", 0.129, 0.6918, 0.3448], ["Ga", "4a", 0.1517, 0.2399, 0.3458], ["O", "4a", 0.0313, 0.4765, 0.6081], ["O", "4a", 0.0423, 0.2404, 0.8529], ["O", "4a", 0.0469, 0.1728, 0.1944], ["O", "4a", 0.092, 0.1339, 0.5157], ["O", "4a", 0.18, 0.6576, 0.8441], ["O", "4a", 0.1974, 0.4706, 0.3193], ["O", "4a", 0.2059, 0.7455, 0.5223], ["O", "4a", 0.2037, 0.7944, 0.1788]], "relaxed_in": "r²SCAN", "starting_structure": "a measured one from the Crystallography Open Database"}, "ground_state": {"method": "r²SCAN", "program": "our DFT code", "energy_above_hull_meV_per_atom": 0, "magnetic_order": "none"}, "run_times": {"this_property": ["Our DFT code, r²SCAN single point with Bader charges (56 atoms, 48 k-points): 32 s on 16 vCPUs (AMD EPYC)."]}}